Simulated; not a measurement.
{"formula": "Y4CuS3", "space_group": "Cmmm", "property": "relaxed structure and formation energy", "method": {"name": "r²SCAN", "program": "dft", "known_error": "On compounds other than oxides and halides in our tests, it missed measured formation enthalpies by 0.06 eV per atom and volumes by 1.6% on average. Its competing phases and elements may have used any of our builds. Put on one zero, their energies agreed within 0.13 meV per atom in nine of ten, but about one magnetic run in fifty ended in another state."}, "notes": ["A learned potential took the relaxation's first steps, and DFT finished it. No distortion of lower symmetry was looked for, except any that an order of spins or orbitals brings, so the crystal may be unstable against one.", "The hull is built from a list of measured and predicted phases of these elements, in the same method. Most of those were relaxed by a learned potential and then loosely by DFT, which in a few left the potential's cell as it was.", "In our tests the cohesive energies of 22 transition metals missed by 0.4 eV per atom on average, and a compound carries its elements' errors in proportion.", "The states at the Fermi level are averaged over about 0.1 eV.", "A label such as Y1 counts that element's sites, in the structure's order.", "The formation energy is relative to hcp Y (ferromagnetic in r²SCAN, unlike the real metal; the moments lower that metal by about 40 meV per Y atom), fcc Cu and orthorhombic S₈.", "Our list of phases has no other structure of this formula, so none was compared."], "structure": {"cell": {"a": 7.981, "b": 11.202, "c": 3.881}, "sites": [["Y", "4g", 0.2535, 0, 0], ["Y", "4j", 0, 0.2513, 0.5], ["Cu", "2c", 0.5, 0, 0.5], ["S", "2d", 0, 0, 0.5], ["S", "4e", 0.25, 0.25, 0]], "relaxed_in": "r²SCAN", "before_relaxation": {"source": "a calculated one from the Alexandria database", "space_group": "Cmmm", "cell": {"a": 8.008, "b": 11.209, "c": 3.888}, "sites": [["Y", "4g", 0.2498, 0, 0], ["Y", "4j", 0, 0.2494, 0.5], ["Cu", "2c", 0.5, 0, 0.5], ["S", "2d", 0, 0, 0.5], ["S", "4e", 0.25, 0.25, 0]]}}, "values": {"formation_energy_eV_per_atom": -1.745, "energy_above_hull_meV_per_atom": 35, "cohesive_energy_eV_per_atom": 5.4, "band_gap_eV": 0.0, "states_at_fermi_level_per_eV_per_atom": 0.63, "unenhanced_sommerfeld_coefficient_mJ_per_K2_per_mol_of_atoms": 1.48, "density_g_per_cm3": 4.93, "volume_Å3_per_atom": 21.69, "magnetic_order": "none", "dimensions_of_bonding": 3, "is_polar": false, "nearest_neighbours_Å": {"Y–Cu": 2.76, "Y–S": 2.78}, "neighbours": {"Y1": "2 Cu at 2.76 Å and 4 S at 2.80 Å", "Y2": "5 S (4 at 2.78 and 1 at 2.81 Å) and 1 Cu at 2.79 Å", "Cu": "6 Y (4 at 2.76 and 2 at 2.79 Å) [octahedron]", "S1": "6 Y (4 at 2.80 and 2 at 2.81 Å)", "S2": "6 Y (4 at 2.78 and 2 at 2.80 Å)"}, "shortest_distances_of_other_pairs_Å": {"Y–Y": 3.88, "Cu–Cu": 3.88}, "lowest_mixture_of_other_formulas": [{"formula": "Y6CuS5", "space_group": "C2/m", "share_of_atoms": 0.75, "formation_energy_eV_per_atom": -1.947, "structure_is_from": "Alexandria"}, {"formula": "Y2CuS", "space_group": "Cmcm", "share_of_atoms": 0.25, "formation_energy_eV_per_atom": -1.278, "structure_is_from": "Alexandria"}], "energy_above_that_mixture_meV_per_atom": 35}, "notes_on_the_results": {"notes": ["Through its 4 S, Y1 shares edges with 5 Y, and corners with 10 Y (Y–S–Y 88 to 180°). Through its 5 S, Y2 shares edges with 8 Y, and corners with 9 Y (Y–S–Y 89 to 180°). That count leaves out Cu.", "The relaxed crystal is itself among the listed phases, one from Alexandria.", "No lower state came from starting with parallel spins. The first, coarse run had moments, which died in the relaxation."]}, "run_times": {"relaxation_and_ground_state": ["The learned potential PET-MAD, first guess at the structure, which DFT may not use (8 atoms): 13 s on 4 vCPUs (AMD EPYC).", "r²SCAN single point, 5 runs (8 atoms): from 9 s (225 k-points, light settings) to 20 s (540 k-points) on 4 vCPUs (AMD EPYC), summing to 73 s.", "r²SCAN relaxation, 3 runs (8 atoms): from 11 s (540 k-points, 4 steps) to 20 s (240 k-points, spin-polarised, 5 steps) on 16 vCPUs (AMD EPYC), summing to 50 s.", "r²SCAN single point with band energies (8 atoms, 250 k-points, bands at 198 k-points): 7 s on 16 vCPUs (AMD EPYC).", "Together these used 21 vCPU-minutes."]}}